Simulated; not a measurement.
{"formula": "BaMgInGe2", "space_group": "I-4m2", "property": "relaxed structure and formation energy", "method": {"name": "r²SCAN", "program": "dft", "known_error": "On alloys and other crystals with few anions or none in our tests, it missed measured formation enthalpies by 0.05 eV per atom and volumes by 1.5% on average. Its competing phases and elements may have used any of our builds. Put on one zero, their energies agreed within 0.13 meV per atom in nine of ten, but about one magnetic run in fifty ended in another state."}, "notes": ["A learned potential took the relaxation's first steps, and DFT finished it. No distortion of lower symmetry was looked for, except any that an order of spins or orbitals brings, so the crystal may be unstable against one.", "The hull is built from a list of measured and predicted phases of these elements, in the same method. Most of those were relaxed by a learned potential and then loosely by DFT, which in a few left the potential's cell as it was.", "The states at the Fermi level are averaged over about 0.1 eV.", "Our list of phases has no other structure of this formula, so none was compared."], "values": {"formation_energy_eV_per_atom": -0.496, "energy_above_hull_meV_per_atom": 21, "cohesive_energy_eV_per_atom": 3.28, "band_gap_eV": 0.0, "states_at_fermi_level_per_eV_per_atom": 0.34, "unenhanced_sommerfeld_coefficient_mJ_per_K2_per_mol_of_atoms": 0.8, "density_g_per_cm3": 5.47, "volume_Å3_per_atom": 25.59, "magnetic_order": "none", "dimensions_of_bonding": 3, "is_polar": false, "nearest_neighbours_Å": {"Ge–Ge": 2.82, "In–Ge": 2.83, "Mg–Ge": 2.83, "Ba–Ge": 3.51}, "neighbours": {"Ba": "8 Ge at 3.51 Å, 4 Mg at 3.84 Å and 4 In at 3.84 Å", "Mg": "4 Ge at 2.83 Å, 4 In at 3.22 Å and 4 Ba at 3.84 Å", "In": "4 Ge at 2.83 Å, 4 Mg at 3.22 Å and 4 Ba at 3.84 Å", "Ge": "1 Ge at 2.82 Å, 2 Mg at 2.83 Å, 2 In at 2.83 Å and 4 Ba at 3.51 Å"}, "lowest_mixture_of_other_formulas": [{"formula": "BaGe2", "space_group": "Pnma", "share_of_atoms": 0.45, "formation_energy_eV_per_atom": -0.631, "structure_is_from": "the Materials Project"}, {"formula": "Mg2Ge", "space_group": "Fm-3m", "share_of_atoms": 0.3, "formation_energy_eV_per_atom": -0.351, "structure_is_from": "the Materials Project"}, {"formula": "BaIn4", "space_group": "I4/mmm", "share_of_atoms": 0.25, "formation_energy_eV_per_atom": -0.513, "structure_is_from": "the Materials Project"}], "energy_above_that_mixture_meV_per_atom": 21}, "structure": {"cell": {"a": 4.552, "c": 12.348}, "sites": [["Ba", "2a", 0, 0, 0], ["Mg", "2c", 0, 0.5, 0.25], ["In", "2d", 0, 0.5, 0.75], ["Ge", "4e", 0, 0, 0.386]], "relaxed_in": "r²SCAN", "before_relaxation": {"source": "a calculated one from the Alexandria database", "space_group": "I-4m2", "cell": {"a": 4.603, "c": 12.352}, "sites": [["Ba", "2a", 0, 0, 0], ["Mg", "2c", 0, 0.5, 0.25], ["In", "2d", 0, 0.5, 0.75], ["Ge", "4e", 0, 0, 0.3887]]}}, "notes_on_the_results": {"notes": ["The formation energy is relative to bcc Ba, hcp Mg, tetragonal In and diamond Ge.", "No moments survive from a start with parallel spins."]}, "run_times": {"relaxation_and_ground_state": ["The learned potential PET-MAD, first guess at the structure, which DFT may not use (5 atoms): 14 s on 4 vCPUs (AMD EPYC).", "r²SCAN single point, 4 runs (5 atoms): from 7 s (243 k-points, light settings) to 13 s (800 k-points) on 4 vCPUs (AMD EPYC), summing to 39 s.", "r²SCAN relaxation (5 atoms, 288 k-points, 4 steps): 12 s on 4 vCPUs (AMD EPYC).", "r²SCAN single point with band energies (5 atoms, 400 k-points, bands at 153 k-points): 26 s on 4 vCPUs (AMD EPYC).", "Together these used 6.1 vCPU-minutes."]}}